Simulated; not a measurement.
{"material": "amorphous SiO₂/largely crystalline HfO₂ with an oxide layer of 75% V and 25% Zr", "family": "dipole layers between amorphous silica and largely crystalline hafnia", "design": {"dopant": "Zr", "codopant": "V", "share": 75}, "added_cations_1e14_per_cm2": {"V": 5.44, "Zr": 1.81}, "method": "Learned potentials made this structure. NEP89 quenched the two films, and PET-MAD relaxed them, and then, with every mass set to 25 u, melted the middle of the stack at 5000 K, held it at 3200 K for 4.5 ps, cooled it to 1400 K in 9 ps and then to 100 K, and relaxed it. r²SCAN at 500 eV (PAW, Γ point, dipole correction) then relaxed it for up to 12 steps, towards 0.12 eV/Å. Atoms tagged 0 stayed where the potentials put them, and those tagged 2 moved as one body. The undoped stacks' and crystalline oxides' values were calculated beforehand in the DFT code, with the same PAW files. A threshold shift is the vacuum step of a blank, which is the same stack with a layer of HfO₂, less this stack's.", "check_against_measurements": "This method missed its check: for six elements, differences between mean shifts were 0.32 V off, where 0.25 was allowed and predicting no change gives 0.44. That supports a large change's direction, and not its size. The other quantities are unchecked. No measured shift was compared for V. No measured shift was compared for Zr.", "limits": "There is no silicon channel, gate metal or fixed charge, and the layer was put at the interface by hand. The potentials have no explicit long-range electrostatics. PET-MAD's energies favour large dipoles more than r²SCAN's do, so it probably exaggerates differences between layers. The slab's free faces can set its gap. The melt's height is fixed by an assumed volume for each oxide, which the added thickness mostly repeats.", "note": "This is one small glass. Its step scatters from glass to glass by 0.6 to 1.2 V, depending on the layer, so only the mean of many is a prediction. A state's shares are as the DFT code divides it among the atoms, and another division would give other shares.", "zero_of_the_shifts": "The blank only adds HfO₂ to HfO₂, which should shift nothing, yet its vacuum step lies 0.26 ± 0.05 V from that of the stack with no layer, for an unknown cause. So the zero of these shifts is unsure by about that much, and those from the blank were mostly more negative than the measured ones. This layer's mean shift is negative from the blank and positive from the stack with no layer, so the calculation doesn't show which way it moves a threshold.", "threshold_shift_of_all_cells_V": {"mean": -0.141, "standard_error": 0.065, "cells": 125, "mean_from_the_stack_with_no_layer": 0.126}, "r2SCAN": {"vacuum_step_hafnia_less_silica_eV": -1.639, "slab_gap_eV": 2.135, "highest_filled_state_shares": {"O": 0.95, "Si": 0.01, "Hf": 0.02, "V": 0.02, "Zr": 0.01}, "lowest_empty_state_shares": {"O": 0.23, "Si": 0.0, "Hf": 0.03, "V": 0.74, "Zr": 0.0}, "threshold_shift_V": 0.251, "largest_force_left_eV_per_angstrom": 0.054, "dopants": {"V": {"effective_coordination_number": 4.05, "oxygen_bond_angstrom": 1.735, "share_of_its_oxygens_on_Si": 0.21, "share_of_its_oxygens_on_Hf": 0.46}, "Zr": {"effective_coordination_number": 4.93, "oxygen_bond_angstrom": 2.089, "share_of_its_oxygens_on_Si": 0.18, "share_of_its_oxygens_on_Hf": 0.36}}, "Si_O_Si_bridges": 44, "oxygens_on_one_Si": 8, "O_O_bonds": 0}, "structure_from_the_learned_potentials": {"cell_angstrom": [10.5, 10.5, 30.0], "elements": "O O O Si O O Si Si O O O O O O Si O O Si Si O O O Si O O Si Si Si Si O O O Si Si O O O O O O O O O Si O Si O O O O O O Si Si Si O Si O Si O Si O O Si O Si Si O O O O O O O Hf O O O Hf O O O Hf O O O O Hf Hf Hf O Hf Hf Hf O Hf Hf O Hf O Hf Hf O O O Hf Hf O O O O O Hf O O O Hf O O O Hf Hf O Hf O Hf Hf O O O O O O O O O Hf O O O O O O O O V Zr O O O O O O O O O V O O V O O O V O V O O V O Zr", "tags": "001010111011001110000110000011110101011110001100110011000111111100001100212122211211121222112121112111212212211112122212222121111112221122221212111111111111111111111111111", "positions_angstrom": [[1.993, 1.491, 8.979], [4.124, 2.274, 7.582], [0.707, 8.502, 9.889], [9.264, 4.665, 6.058], [8.612, 9.123, 10.358], [5.684, 2.677, 5.551], [4.557, 9.509, 9.566], [3.659, 4.392, 11.125], [8.09, 1.068, 10.332], [8.797, 4.752, 7.612], [5.84, 7.119, 14.585], [0.911, 5.944, 10.086], [2.145, 7.383, 8.042], [10.11, 0.345, 8.734], [7.309, 4.972, 11.014], [8.843, 7.823, 12.693], [3.421, 3.377, 9.915], [0.971, 0.713, 7.972], [4.201, 2.12, 5.976], [4.209, 0.537, 5.614], [8.827, 8.846, 6.067], [6.512, 3.604, 14.109], [8.659, 10.401, 9.341], [0.707, 1.694, 6.689], [6.186, 9.282, 6.047], [2.077, 8.446, 6.81], [9.853, 7.606, 6.377], [4.667, 9.713, 6.435], [5.562, 2.771, 13.138], [4.415, 7.62, 12.342], [7.441, 3.432, 11.59], [6.874, 4.774, 9.442], [0.854, 7.152, 9.007], [8.642, 2.457, 10.99], [7.365, 2.613, 7.681], [4.103, 5.783, 10.417], [4.688, 10.034, 8.024], [3.07, 9.411, 10.228], [1.947, 7.547, 11.9], [8.739, 5.595, 11.388], [0.509, 8.573, 17.022], [10.065, 7.369, 8.004], [2.804, 2.816, 5.403], [7.881, 3.848, 8.599], [5.327, 0.156, 10.412], [5.663, 0.055, 11.985], [1.689, 9.894, 7.414], [1.978, 3.761, 7.68], [0.207, 5.927, 12.855], [6.322, 6.109, 11.592], [3.549, 8.567, 6.134], [7.71, 10.076, 8.071], [1.752, 8.912, 11.027], [1.328, 6.044, 11.695], [2.926, 2.761, 8.549], [8.186, 3.61, 5.385], [1.425, 3.113, 6.295], [5.264, 8.054, 9.848], [8.277, 9.111, 11.95], [6.694, 9.328, 12.224], [5.035, 6.95, 11.033], [9.86, 2.178, 12.033], [6.263, 1.438, 12.518], [9.117, 6.237, 12.846], [9.304, 6.249, 5.641], [7.235, 2.443, 6.059], [7.643, 9.903, 6.46], [7.726, 0.898, 5.768], [9.018, 3.294, 9.645], [2.338, 4.806, 11.971], [0.268, 4.088, 5.724], [0.856, 7.983, 5.826], [8.349, 4.908, 24.563], [9.494, 8.358, 20.89], [1.805, 3.155, 24.187], [1.618, 1.483, 20.543], [8.347, 1.408, 24.558], [0.334, 10.156, 22.802], [9.72, 8.405, 23.088], [4.117, 1.562, 20.891], [5.559, 1.126, 17.119], [0.332, 3.157, 22.8], [5.469, 8.252, 19.253], [2.56, 1.54, 15.55], [5.395, 5.242, 16.84], [3.057, 10.163, 22.604], [1.723, 8.449, 20.54], [1.806, 10.156, 24.189], [1.806, 6.654, 24.183], [7.057, 6.655, 24.191], [4.554, 10.163, 19.236], [2.75, 3.224, 20.523], [4.472, 8.408, 23.085], [2.877, 10.221, 20.396], [3.1, 8.408, 24.555], [8.196, 10.125, 20.552], [8.153, 6.614, 20.433], [7.019, 4.874, 20.711], [7.053, 3.155, 24.188], [9.24, 2.845, 18.905], [7.987, 3.025, 20.361], [6.525, 5.375, 14.968], [0.657, 1.407, 24.615], [3.523, 9.513, 16.914], [3.1, 4.905, 24.553], [9.72, 1.406, 23.088], [0.083, 1.394, 19.182], [5.909, 8.41, 24.615], [5.582, 3.155, 22.797], [4.197, 8.36, 20.971], [9.398, 1.364, 20.988], [9.469, 10.131, 18.984], [5.206, 1.714, 19.028], [3.058, 6.657, 22.599], [9.63, 6.478, 19.04], [5.584, 6.658, 22.801], [4.467, 1.405, 23.088], [0.659, 4.909, 24.613], [1.617, 5.028, 20.976], [8.308, 10.156, 22.604], [7.055, 10.156, 24.187], [9.718, 4.906, 23.088], [8.35, 8.406, 24.561], [5.537, 4.992, 19.249], [0.659, 8.403, 24.614], [2.894, 6.726, 20.523], [0.285, 8.391, 19.05], [8.329, 5.7, 14.145], [6.768, 6.627, 18.94], [4.193, 6.684, 18.971], [9.572, 4.851, 20.876], [8.306, 6.656, 22.605], [0.334, 6.655, 22.793], [5.908, 4.906, 24.612], [6.893, 1.157, 20.196], [6.556, 3.256, 18.861], [4.471, 4.906, 23.083], [5.906, 1.405, 24.614], [3.053, 3.152, 22.6], [3.099, 1.408, 24.563], [4.219, 5.012, 20.974], [8.304, 3.16, 22.603], [4.096, 3.495, 19.068], [5.586, 10.157, 22.795], [1.471, 6.44, 18.993], [3.79, 5.356, 16.014], [4.27, 8.251, 14.18], [6.973, 8.513, 20.554], [4.399, 2.04, 14.042], [4.344, 4.88, 14.561], [1.542, 10.146, 18.756], [9.004, 10.345, 12.718], [4.261, 10.235, 12.787], [2.078, 1.553, 12.87], [3.283, 6.938, 15.645], [1.156, 3.634, 19.008], [2.166, 2.449, 16.903], [5.415, 9.762, 15.058], [6.218, 8.936, 17.507], [0.017, 0.666, 12.867], [4.78, 3.695, 12.048], [1.005, 10.018, 11.936], [0.218, 0.577, 14.481], [0.442, 5.121, 19.63], [2.574, 9.715, 14.559], [3.164, 0.834, 13.82], [2.546, 4.172, 16.573], [0.64, 1.564, 17.155], [5.164, 10.013, 16.7], [3.076, 1.68, 18.038], [1.598, 10.045, 16.455]]}, "structure_after_r2SCAN": {"cell_angstrom": [10.5, 10.5, 30.0], "elements": "O O O Si O O Si Si O O O O O O Si O O Si Si O O O Si O O Si Si Si Si O O O Si Si O O O O O O O O O Si O Si O O O O O O Si Si Si O Si O Si O Si O O Si O Si Si O O O O O O O Hf O O O Hf O O O Hf O O O O Hf Hf Hf O Hf Hf Hf O Hf Hf O Hf O Hf Hf O O O Hf Hf O O O O O Hf O O O Hf O O O Hf Hf O Hf O Hf Hf O O O O O O O O O Hf O O O O O O O O V Zr O O O O O O O O O V O O V O O O V O V O O V O Zr", "tags": "001010111011001110000110000011110101011110001100110011000111111100001100212122211211121222112121112111212212211112122212222121111112221122221212111111111111111111111111111", "positions_angstrom": [[1.993, 1.491, 8.979], [4.124, 2.274, 7.582], [0.751, 8.513, 9.897], [9.264, 4.665, 6.058], [8.638, 9.192, 10.371], [5.684, 2.677, 5.551], [4.636, 9.568, 9.578], [3.757, 4.47, 11.059], [8.132, 1.135, 10.34], [8.797, 4.752, 7.612], [6.161, 7.506, 14.597], [0.962, 5.941, 10.072], [2.145, 7.383, 8.042], [10.11, 0.345, 8.734], [7.412, 5.072, 11.011], [8.98, 7.944, 12.685], [3.468, 3.445, 9.869], [0.971, 0.713, 7.972], [4.201, 2.12, 5.976], [4.209, 0.537, 5.614], [8.827, 8.846, 6.067], [6.57, 3.869, 14.062], [8.656, 10.445, 9.334], [0.707, 1.694, 6.689], [6.186, 9.282, 6.047], [2.077, 8.446, 6.81], [9.853, 7.606, 6.377], [4.667, 9.713, 6.435], [5.723, 2.966, 13.064], [4.54, 7.751, 12.397], [7.639, 3.561, 11.636], [6.909, 4.786, 9.473], [0.854, 7.152, 9.007], [8.744, 2.52, 10.964], [7.365, 2.613, 7.681], [4.182, 5.9, 10.422], [4.688, 10.034, 8.024], [3.147, 9.468, 10.224], [2.08, 7.555, 11.835], [8.827, 5.772, 11.301], [0.684, 9.206, 17.032], [10.065, 7.369, 8.004], [2.804, 2.816, 5.403], [7.881, 3.848, 8.599], [5.434, 0.244, 10.367], [5.807, 0.235, 11.934], [1.689, 9.894, 7.414], [1.978, 3.761, 7.68], [0.313, 5.979, 12.808], [6.407, 6.182, 11.624], [3.549, 8.567, 6.134], [7.71, 10.076, 8.071], [1.835, 8.931, 11.003], [1.439, 6.067, 11.657], [2.926, 2.761, 8.549], [8.186, 3.61, 5.385], [1.425, 3.113, 6.295], [5.376, 8.141, 9.9], [8.39, 9.235, 11.974], [6.811, 9.503, 12.277], [5.119, 7.044, 11.084], [10.016, 2.24, 11.938], [6.416, 1.613, 12.467], [9.244, 6.356, 12.777], [9.304, 6.249, 5.641], [7.235, 2.443, 6.059], [7.643, 9.903, 6.46], [7.726, 0.898, 5.768], [9.073, 3.319, 9.595], [2.446, 4.831, 11.943], [0.268, 4.088, 5.724], [0.856, 7.983, 5.826], [8.554, 5.7, 24.512], [9.694, 9.149, 20.857], [2.009, 3.947, 24.136], [1.833, 2.251, 20.447], [8.551, 2.201, 24.508], [0.538, 10.949, 22.751], [9.924, 9.198, 23.037], [4.319, 2.348, 20.822], [5.778, 1.84, 17.015], [0.536, 3.95, 22.749], [5.667, 9.016, 19.192], [2.614, 2.023, 15.351], [5.534, 5.722, 16.787], [3.261, 10.955, 22.553], [1.932, 9.226, 20.525], [2.01, 10.948, 24.138], [2.01, 7.447, 24.132], [7.261, 7.448, 24.14], [4.756, 10.936, 19.2], [2.952, 3.994, 20.476], [4.676, 9.2, 23.034], [3.08, 10.994, 20.336], [3.304, 9.2, 24.504], [8.399, 10.907, 20.501], [8.333, 7.39, 20.38], [7.23, 5.635, 20.648], [7.257, 3.948, 24.137], [9.413, 3.58, 18.832], [8.182, 3.773, 20.296], [6.667, 5.665, 14.904], [0.861, 2.199, 24.564], [3.773, 10.208, 16.903], [3.304, 5.698, 24.502], [9.924, 2.198, 23.037], [0.278, 2.16, 19.105], [6.113, 9.202, 24.565], [5.786, 3.947, 22.746], [4.41, 9.129, 20.917], [9.606, 2.146, 20.933], [9.681, 10.901, 18.942], [5.395, 2.464, 18.917], [3.263, 7.45, 22.548], [9.826, 7.259, 19.027], [5.788, 7.45, 22.75], [4.671, 2.198, 23.037], [0.863, 5.701, 24.562], [1.829, 5.816, 20.97], [8.512, 10.949, 22.553], [7.259, 10.948, 24.136], [9.922, 5.699, 23.037], [8.554, 9.198, 24.51], [5.725, 5.737, 19.2], [0.863, 9.196, 24.563], [3.109, 7.508, 20.472], [0.48, 9.148, 19.056], [8.47, 5.824, 14.078], [6.949, 7.376, 18.89], [4.393, 7.446, 18.905], [9.78, 5.625, 20.835], [8.511, 7.448, 22.554], [0.538, 7.448, 22.743], [6.112, 5.698, 24.561], [7.089, 1.911, 20.118], [6.74, 4.006, 18.813], [4.675, 5.698, 23.032], [6.11, 2.198, 24.563], [3.257, 3.944, 22.549], [3.303, 2.2, 24.512], [4.428, 5.781, 20.915], [8.508, 3.952, 22.552], [4.258, 4.238, 18.996], [5.79, 10.95, 22.744], [1.674, 7.221, 18.974], [3.963, 5.88, 15.929], [4.61, 8.635, 14.155], [7.184, 9.289, 20.478], [4.537, 2.265, 13.948], [4.512, 5.355, 14.479], [1.766, 10.876, 18.686], [9.173, 10.45, 12.719], [4.403, 10.437, 12.734], [2.186, 1.694, 12.69], [3.539, 7.493, 15.612], [1.313, 4.425, 19.011], [2.318, 3.039, 16.668], [5.645, 10.281, 15.001], [6.465, 9.701, 17.486], [0.193, 0.78, 12.816], [4.947, 3.819, 11.92], [1.15, 10.038, 11.966], [0.396, 0.82, 14.438], [0.656, 5.904, 19.636], [2.789, 10.073, 14.579], [3.284, 1.09, 13.719], [2.648, 4.778, 16.426], [0.798, 2.263, 17.078], [5.4, 10.706, 16.609], [3.29, 2.416, 17.829], [1.801, 10.609, 16.414]]}, "run_times": ["melt and quench of 2 cells with the learned potential PET-MAD, 64 runs (171 atoms): 2,370 to 6,006 s each on 4 vCPUs (AMD EPYC, Intel Xeon).", "r²SCAN relaxation, 128 runs (171 atoms): 114 to 1,258 s each on 16 vCPUs (AMD EPYC, Intel Xeon).", "HSE06 single point, 3 runs (171 atoms): 1,173 to 1,382 s each on 16 vCPUs (Intel Xeon)."]}